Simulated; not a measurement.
{"formula": "Ca3PdGa3Si2", "space_group": "P-62m", "property": "plasma frequency and Fermi velocity", "method": {"name": "r²SCAN", "program": "The DFT code and BoltzTraP2 26.3.1", "known_error": "In our tests on 28 metals, its plasma frequencies missed the measured ones by 13% in the median and were mostly too high, most of all in the magnets Fe and FeSn, at 1.7 and 2.6 times the measured."}, "notes": ["BoltzTraP2 interpolated the bands from 112 irreducible k-points. The sums over the Fermi surface are at 300 K, without spin–orbit coupling. The plasma frequency is Drude's, unscreened. All electrons are taken to have one mean free path λ, which isn't calculated. Correlations that make electrons heavier are left out."], "structure": {"cell": {"a": 6.856, "c": 4.38}, "sites": [["Ca", "3f", 0.4225, 0, 0], ["Pd", "1a", 0, 0, 0], ["Ga", "3g", 0.7609, 0, 0.5], ["Si", "2d", "1/3", "2/3", 0.5]], "relaxed_in": "r²SCAN", "starting_structure": "a calculated one from the Alexandria database"}, "values": {"plasma_frequency_eV": 3.46, "rms_fermi_velocity_1e5_m_per_s": 5.62, "resistivity_times_mean_free_path_1e-16_ohm_m2": 25.5, "lowest_plasma_frequency_eV": 2.87, "highest_plasma_frequency_eV": 3.72, "resistivity_times_mean_free_path_along_best_axis_1e-16_ohm_m2": 23.3, "resistivity_times_mean_free_path_along_worst_axis_1e-16_ohm_m2": 31.5}, "ground_state": {"method": "r²SCAN", "program": "dft", "energy_above_hull_meV_per_atom": 81, "magnetic_order": "none"}, "notes_on_the_results": {"notes": ["The plasma frequency is 3.72 eV in the ab plane and 2.87 along c, with a root mean square of 3.46. On their own k-mesh, these sums have 0.29 states per eV and atom at the Fermi level.", "The resistivity times λ is 23.3 × 10⁻¹⁶ Ω m² in the ab plane and 31.5 along c, with a harmonic mean of 25.5."]}, "run_times": {"this_property": ["r²SCAN single point with band energies, 2 runs (9 atoms, 324 k-points): 20 s (bands at 48 k-points) and 30 s (bands at 112 k-points) on 4 vCPUs (AMD EPYC).", "r²SCAN single point with band energies (9 atoms, 324 k-points, bands at 320 k-points): 16 s on 16 vCPUs (AMD EPYC).", "BoltzTraP2, band interpolation and Boltzmann transport, 2 runs (9 atoms, 4 bands): 6 s (112 irreducible k-points) and 7 s (48 irreducible k-points) on 4 vCPUs (AMD EPYC).", "Together these used 8.5 vCPU-minutes."]}}